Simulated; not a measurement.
{"material": "amorphous SiO₂/largely crystalline HfO₂ with an oxide layer of 50% Al and 50% Hg", "family": "dipole layers between amorphous silica and largely crystalline hafnia", "design": {"dopant": "Hg", "codopant": "Al", "share": 50}, "added_cations_1e14_per_cm2": {"Al": 3.63, "Hg": 3.63}, "method": "Learned potentials made this structure. NEP89 quenched the two films, and PET-MAD relaxed them, and then, with every mass set to 25 u, melted the middle of the stack at 5000 K, held it at 3200 K for 4.5 ps, cooled it to 1400 K in 9 ps and then to 100 K, and relaxed it. r²SCAN at 500 eV (PAW, Γ point, dipole correction) then relaxed it for up to 12 steps, towards 0.12 eV/Å. Atoms tagged 0 stayed where the potentials put them, and those tagged 2 moved as one body. The undoped stacks' and crystalline oxides' values were calculated beforehand in the DFT code, with the same PAW files. A threshold shift is the vacuum step of a blank, which is the same stack with a layer of HfO₂, less this stack's.", "check_against_measurements": "This method missed its check: for six elements, differences between mean shifts were 0.32 V off, where 0.25 was allowed and predicting no change gives 0.44. That supports a large change's direction, and not its size. The other quantities are unchecked. Measured with Al alone, in other stacks: +40 mV for each 10¹⁴/cm² (Suarez-Segovia et al., IEEE Electron Device Letters), and +0.12 V for 0.56 nm of its oxide (Zheng et al., IEEE Transactions on Electron Devices, 2022). No measured shift was compared for Hg.", "limits": "There is no silicon channel, gate metal or fixed charge, and the layer was put at the interface by hand. The potentials have no explicit long-range electrostatics. PET-MAD's energies favour large dipoles more than r²SCAN's do, so it probably exaggerates differences between layers. The slab's free faces can set its gap. The melt's height is fixed by an assumed volume for each oxide, which the added thickness mostly repeats.", "note": "This is one small glass. Its step scatters from glass to glass by 0.6 to 1.2 V, depending on the layer, so only the mean of many is a prediction. A state's shares are as the DFT code divides it among the atoms, and another division would give other shares.", "zero_of_the_shifts": "The blank only adds HfO₂ to HfO₂, which should shift nothing, yet its vacuum step lies 0.26 ± 0.05 V from that of the stack with no layer, for an unknown cause. So the zero of these shifts is unsure by about that much, and those from the blank were mostly more negative than the measured ones.", "threshold_shift_of_all_cells_V": {"mean": -0.323, "standard_error": 0.075, "cells": 103, "mean_from_the_stack_with_no_layer": -0.052}, "r2SCAN": {"vacuum_step_hafnia_less_silica_eV": -0.401, "slab_gap_eV": 0.507, "highest_filled_state_shares": {"Si": 0.0, "O": 0.94, "Hf": 0.05, "Al": 0.0, "Hg": 0.0}, "lowest_empty_state_shares": {"Si": 0.0, "O": 0.42, "Hf": 0.02, "Al": 0.01, "Hg": 0.54}, "threshold_shift_V": -1.127, "largest_force_left_eV_per_angstrom": 1.193, "dopants": {"Al": {"effective_coordination_number": 3.95, "oxygen_bond_angstrom": 1.763, "share_of_its_oxygens_on_Si": 0.13, "share_of_its_oxygens_on_Hf": 0.87}, "Hg": {"effective_coordination_number": 2.51, "oxygen_bond_angstrom": 2.117, "share_of_its_oxygens_on_Si": 0.38, "share_of_its_oxygens_on_Hf": 0.75}}, "Si_O_Si_bridges": 43, "oxygens_on_one_Si": 10, "O_O_bonds": 0}, "structure_from_the_learned_potentials": {"cell_angstrom": [10.5, 10.5, 29.0], "elements": "Si O O O O O O O O O Si O Si O O Si Si Si O O O O Si O O O O O Si O O Si O O O Si Si O O O O O O O O Si O Si O O Si Si Si O Si Si Si Si O O Si O O Si O O O Si O O Si O O O Hf Hf Hf O O Hf Hf O O O O Hf O O O Hf O O Hf O O O Hf O O Hf Hf Hf O Hf O O O O Hf O Hf O O O Hf Hf O O O O Hf O Hf O Hf O O O O Hf O O O O O O O Hf O O O O Hf Hf O Al O O Hg O Al Hg O Al O O O Hg O Hg O Al", "tags": "101111111000101100001001001001001111110001001000101111111000110011000111211211111111222211121212121221211221222221112122212122121222112111211222111111111111111111", "positions_angstrom": [[6.588, 4.253, 11.689], [1.604, 3.578, 8.789], [8.984, 1.402, 10.113], [1.108, 2.194, 10.938], [7.513, 5.526, 12.156], [7.994, 9.558, 9.812], [7.586, 0.32, 12.031], [5.988, 4.576, 10.211], [5.486, 9.666, 10.825], [5.848, 6.997, 9.152], [1.526, 3.075, 7.256], [8.261, 9.441, 5.525], [8.406, 1.675, 11.654], [1.726, 1.472, 7.191], [9.752, 6.951, 11.965], [0.487, 6.482, 11.025], [8.939, 3.014, 6.171], [4.393, 4.19, 7.198], [9.164, 0.213, 7.648], [5.529, 4.785, 6.14], [3.381, 0.729, 10.487], [5.599, 0.946, 6.354], [9.341, 0.075, 6.03], [0.183, 2.295, 15.319], [7.541, 5.536, 7.709], [2.897, 3.779, 6.592], [5.738, 2.38, 16.333], [0.413, 10.182, 5.768], [8.28, 0.438, 8.968], [1.812, 6.573, 11.918], [4.138, 5.215, 8.431], [7.196, 8.347, 6.157], [0.288, 4.909, 10.566], [7.353, 8.152, 11.924], [1.025, 10.093, 10.599], [9.593, 3.029, 14.268], [1.532, 8.918, 9.573], [5.478, 3.971, 12.807], [1.435, 9.415, 8.008], [3.192, 10.084, 6.12], [8.231, 4.339, 5.468], [9.36, 2.032, 12.942], [5.116, 2.912, 7.894], [6.744, 0.899, 8.683], [8.342, 6.686, 9.912], [7.1, 5.345, 6.15], [7.702, 2.66, 7.195], [7.386, 6.855, 8.653], [3.107, 8.682, 9.957], [7.171, 6.848, 5.469], [1.375, 3.692, 10.37], [4.964, 5.743, 9.748], [1.918, 0.813, 11.258], [7.466, 2.944, 11.459], [4.175, 9.913, 9.915], [8.209, 6.834, 11.527], [7.078, 9.555, 11.16], [1.708, 10.411, 6.752], [7.702, 8.119, 7.687], [9.097, 1.572, 5.379], [4.149, 2.587, 16.882], [4.171, 3.932, 17.883], [4.488, 10.1, 8.349], [6.295, 1.896, 7.492], [0.698, 7.541, 9.779], [2.191, 0.659, 12.857], [5.653, 8.899, 6.175], [4.717, 10.113, 6.74], [10.487, 3.394, 6.682], [2.717, 4.161, 11.118], [3.006, 5.48, 12.026], [4.222, 6.173, 11.14], [4.62, 5.933, 23.62], [3.456, 2.333, 19.912], [1.751, 4.307, 15.062], [6.058, 9.436, 22.094], [10.102, 9.357, 17.597], [6.222, 0.431, 18.051], [5.526, 9.201, 16.362], [2.373, 0.758, 19.35], [2.375, 7.756, 19.383], [0.639, 0.636, 17.933], [1.009, 6.043, 19.795], [6.186, 5.619, 19.988], [2.178, 5.935, 23.569], [0.808, 2.435, 22.088], [9.87, 9.435, 23.62], [4.944, 0.686, 21.802], [1.44, 5.99, 15.886], [5.175, 5.777, 18.247], [0.044, 4.289, 13.922], [10.192, 7.685, 21.806], [7.583, 0.964, 19.471], [4.945, 7.684, 21.807], [5.947, 0.407, 14.311], [10.194, 4.186, 21.804], [10.32, 2.557, 18.197], [2.178, 2.436, 23.562], [1.454, 3.677, 17.716], [8.724, 4.184, 23.197], [6.061, 2.435, 22.099], [7.753, 4.195, 19.544], [9.87, 5.934, 23.62], [7.958, 7.869, 19.575], [6.444, 9.441, 20.071], [4.944, 4.184, 21.806], [2.219, 0.683, 21.607], [8.737, 5.995, 20.03], [0.809, 5.936, 22.094], [2.178, 9.439, 23.567], [3.472, 4.183, 23.195], [7.429, 2.438, 23.576], [7.472, 4.18, 21.613], [8.813, 9.729, 19.183], [2.578, 4.001, 19.393], [6.779, 0.299, 16.098], [7.471, 0.69, 21.613], [3.579, 9.541, 19.498], [7.471, 7.685, 21.612], [4.619, 9.434, 23.618], [3.472, 0.683, 23.192], [8.226, 1.945, 17.435], [6.058, 5.934, 22.096], [6.844, 4.523, 17.697], [3.473, 7.683, 23.196], [7.428, 9.438, 23.567], [9.442, 7.464, 18.126], [2.222, 4.186, 21.608], [1.102, 9.359, 19.98], [8.723, 7.684, 23.196], [9.872, 2.434, 23.617], [10.192, 0.684, 21.802], [6.419, 2.535, 19.991], [0.984, 2.432, 19.912], [4.619, 2.432, 23.621], [3.522, 5.858, 19.494], [8.54, 9.916, 16.361], [5.252, 9.227, 18.447], [7.429, 5.936, 23.569], [8.962, 2.437, 19.779], [6.487, 7.558, 18.315], [2.221, 7.684, 21.612], [0.809, 9.435, 22.092], [8.724, 0.684, 23.197], [3.504, 1.249, 17.56], [4.456, 7.837, 16.057], [3.291, 3.068, 15.573], [8.199, 3.34, 15.048], [4.102, 0.561, 13.63], [5.221, 6.241, 16.081], [7.316, 3.228, 16.594], [0.515, 0.268, 14.993], [9.456, 4.433, 18.182], [10.045, 5.951, 18.826], [0.284, 8.813, 15.511], [2.996, 5.053, 13.582], [3.993, 7.616, 17.817], [5.413, 5.05, 14.485], [1.417, 8.161, 17.661], [8.307, 6.959, 15.16], [3.087, 8.215, 15.142], [1.628, 7.721, 15.918]]}, "structure_after_r2SCAN": {"cell_angstrom": [10.5, 10.5, 29.0], "elements": "Si O O O O O O O O O Si O Si O O Si Si Si O O O O Si O O O O O Si O O Si O O O Si Si O O O O O O O O Si O Si O O Si Si Si O Si Si Si Si O O Si O O Si O O O Si O O Si O O O Hf Hf Hf O O Hf Hf O O O O Hf O O O Hf O O Hf O O O Hf O O Hf Hf Hf O Hf O O O O Hf O Hf O O O Hf Hf O O O O Hf O Hf O Hf O O O O Hf O O O O O O O Hf O O O O Hf Hf O Al O O Hg O Al Hg O Al O O O Hg O Hg O Al", "tags": "101111111000101100001001001001001111110001001000101111111000110011000111211211111111222211121212121221211221222221112122212122121222112111211222111111111111111111", "positions_angstrom": [[6.737, 4.226, 11.544], [1.604, 3.578, 8.789], [9.093, 1.401, 9.999], [1.087, 2.245, 10.895], [7.441, 5.604, 12.112], [7.997, 9.559, 9.805], [7.59, 0.459, 11.879], [6.083, 4.569, 10.102], [5.48, 9.655, 10.817], [5.848, 6.997, 9.152], [1.526, 3.075, 7.256], [8.261, 9.441, 5.525], [8.551, 1.712, 11.514], [1.726, 1.472, 7.191], [9.74, 6.956, 12.007], [0.478, 6.508, 11.034], [8.939, 3.014, 6.171], [4.393, 4.19, 7.198], [9.164, 0.213, 7.648], [5.529, 4.785, 6.14], [3.37, 0.737, 10.477], [5.599, 0.946, 6.354], [9.341, 0.075, 6.03], [0.319, 2.358, 15.109], [7.541, 5.536, 7.709], [2.897, 3.779, 6.592], [5.976, 2.391, 15.814], [0.413, 10.182, 5.768], [8.28, 0.438, 8.968], [1.823, 6.608, 11.901], [4.138, 5.215, 8.431], [7.196, 8.347, 6.157], [0.272, 4.958, 10.534], [7.415, 8.247, 11.975], [0.992, 10.133, 10.56], [9.828, 3.043, 13.94], [1.516, 8.935, 9.566], [5.649, 3.685, 12.57], [1.435, 9.415, 8.008], [3.192, 10.084, 6.12], [8.231, 4.339, 5.468], [9.552, 1.874, 12.801], [5.116, 2.912, 7.894], [6.744, 0.899, 8.683], [8.353, 6.737, 9.914], [7.1, 5.345, 6.15], [7.702, 2.66, 7.195], [7.386, 6.855, 8.653], [3.085, 8.698, 9.972], [7.171, 6.848, 5.469], [1.363, 3.746, 10.352], [5.002, 5.719, 9.716], [1.88, 0.862, 11.174], [7.862, 3.135, 11.328], [4.165, 9.916, 9.907], [8.201, 6.895, 11.515], [7.074, 9.615, 11.14], [1.708, 10.411, 6.752], [7.702, 8.119, 7.687], [9.097, 1.572, 5.379], [4.394, 2.564, 16.342], [4.404, 3.95, 17.274], [4.488, 10.1, 8.349], [6.295, 1.896, 7.492], [0.662, 7.579, 9.803], [2.119, 0.735, 12.784], [5.653, 8.899, 6.175], [4.717, 10.113, 6.74], [10.487, 3.394, 6.682], [2.706, 4.216, 11.092], [3.036, 5.535, 11.978], [4.282, 6.163, 11.109], [4.863, 5.899, 23.005], [3.763, 2.357, 19.334], [1.872, 4.206, 14.871], [6.302, 9.402, 21.478], [10.635, 9.323, 17.374], [6.414, 0.414, 17.502], [5.691, 9.2, 15.772], [2.702, 0.797, 18.782], [2.727, 7.634, 18.836], [1.008, 0.631, 17.303], [1.31, 5.958, 19.121], [6.543, 5.698, 19.379], [2.422, 5.901, 22.954], [1.052, 2.401, 21.473], [10.114, 9.4, 23.005], [5.187, 0.652, 21.187], [1.348, 5.928, 15.592], [5.489, 5.763, 17.672], [0.367, 4.172, 13.484], [10.436, 7.651, 21.19], [7.821, 0.903, 18.891], [5.188, 7.65, 21.192], [5.983, 0.52, 13.853], [10.438, 4.152, 21.189], [10.584, 2.507, 17.512], [2.422, 2.401, 22.946], [1.748, 3.678, 17.078], [8.968, 4.149, 22.582], [6.305, 2.4, 21.483], [8.071, 4.157, 18.978], [10.114, 5.9, 23.005], [8.185, 7.77, 18.979], [6.691, 9.361, 19.453], [5.188, 4.149, 21.191], [2.463, 0.648, 20.991], [9.095, 5.954, 19.37], [1.053, 5.902, 21.479], [2.422, 9.404, 22.952], [3.715, 4.148, 22.579], [7.673, 2.403, 22.961], [7.716, 4.146, 20.998], [9.061, 9.638, 18.624], [2.84, 4.007, 18.836], [6.904, 0.348, 15.545], [7.715, 0.656, 20.998], [3.804, 9.499, 18.931], [7.714, 7.65, 20.997], [4.863, 9.4, 23.002], [3.716, 0.649, 22.577], [8.45, 1.823, 16.741], [6.302, 5.899, 21.481], [7.114, 4.492, 17.161], [3.717, 7.649, 22.58], [7.672, 9.404, 22.952], [9.673, 7.39, 17.405], [2.465, 4.152, 20.992], [1.251, 9.296, 19.285], [8.967, 7.65, 22.581], [10.116, 2.399, 23.002], [10.436, 0.65, 21.187], [6.708, 2.51, 19.359], [1.274, 2.427, 19.251], [4.863, 2.398, 23.005], [3.852, 5.828, 18.972], [8.654, 9.829, 15.751], [5.477, 9.2, 17.866], [7.673, 5.902, 22.954], [9.233, 2.354, 19.079], [6.793, 7.558, 17.613], [2.465, 7.65, 20.996], [1.052, 9.401, 21.477], [8.968, 0.65, 22.581], [3.805, 1.209, 17.026], [4.675, 7.796, 15.487], [3.492, 2.918, 15.034], [8.434, 3.529, 14.575], [4.099, 0.702, 13.374], [5.608, 6.293, 15.539], [7.559, 3.213, 16.057], [0.81, 0.253, 14.552], [9.724, 4.366, 17.517], [10.362, 5.89, 18.107], [0.47, 8.764, 15.155], [3.163, 5.13, 13.519], [4.272, 7.546, 17.264], [5.548, 4.891, 14.148], [1.76, 8.065, 17.154], [8.822, 7.68, 15.324], [3.248, 8.02, 14.616], [1.794, 7.592, 15.417]]}, "run_times": ["melt and quench of 2 cells with the learned potential PET-MAD, 64 runs (162 atoms): 2,296 to 6,358 s each on 4 vCPUs (AMD EPYC, Intel Xeon).", "r²SCAN relaxation, 126 runs (162 atoms): 115 to 1,462 s each on 16 vCPUs (AMD EPYC, Intel Xeon).", "HSE06 single point, 4 runs (162 atoms): 617 to 666 s each on 16 vCPUs (AMD EPYC)."]}